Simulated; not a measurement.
{"material": "amorphous Hf₇₁Al₂₉ oxynitride with 30% N", "nominal_atomic_percent": {"Al": 11.1, "Hf": 27.17, "N": 18.52, "O": 43.21}, "how_its_cells_were_made": "The learned potential PET-MAD-S 1.6 cooled 6 melts of about 102 atoms (starting temperature 4000 to 4500 K) at 88 to 98 K/ps, with its pressure corrected to DFT's, to 45% of their starting temperature, and then to 300 K in a few ps. VASP, in r²SCAN+rVV10 without spin, then relaxed each glass's atoms and volume at 0 K. Springs kept the hot anions from pairing. So fast a quench leaves more disorder than a real glass has, and the composition may really crystallise or unmix.", "cell": "Number 6 of 6. One cell's values scatter about the glass's.", "atoms_in_the_cell": {"Al": 11, "Hf": 28, "N": 19, "O": 44}, "structure": {"method": "A learned potential's quench, last relaxed in r²SCAN+rVV10 by our DFT code.", "cubic_cell_side_angstrom": 10.665, "positions_angstrom": {"Al": [[10.31, 2.87, 1.5], [2.73, 9.2, 6.28], [10.3, 10.66, 2.91], [0.24, 7.55, 1.48], [8.8, 7.97, 7.18], [4.46, 9.23, 8.8], [8.72, 2.2, 9.66], [6.48, 0.86, 8.07], [7.61, 1.64, 1.73], [3.86, 4.89, 9.66], [6.99, 4.26, 8.56]], "Hf": [[7.77, 9.04, 1.78], [9.23, 10.08, 9.81], [5.32, 6.69, 7.26], [3.54, 6.0, 4.49], [1.97, 10.35, 0.57], [7.14, 4.2, 4.79], [0.36, 4.59, 3.85], [4.56, 1.98, 10.12], [4.97, 3.24, 6.67], [6.06, 6.87, 3.04], [9.97, 2.75, 6.7], [10.01, 5.24, 9.31], [2.1, 1.68, 4.25], [5.78, 9.11, 5.44], [0.67, 6.94, 6.19], [6.88, 6.95, 10.42], [8.98, 7.49, 3.96], [7.93, 4.82, 1.5], [3.84, 7.84, 0.76], [1.54, 7.72, 9.25], [2.61, 9.25, 3.46], [7.77, 1.16, 5.05], [2.03, 4.76, 1.14], [5.0, 0.51, 2.73], [10.56, 10.28, 6.31], [4.88, 3.66, 2.22], [2.2, 4.25, 6.75], [1.26, 2.38, 9.28]], "N": [[0.44, 3.84, 10.66], [1.46, 0.21, 2.65], [2.61, 1.25, 10.19], [1.7, 5.42, 5.18], [8.02, 5.27, 9.93], [4.31, 8.67, 7.06], [4.07, 5.17, 6.46], [1.81, 10.51, 5.3], [6.15, 2.45, 5.27], [9.82, 8.82, 2.44], [5.66, 1.77, 1.16], [8.04, 6.91, 1.63], [3.83, 3.74, 0.44], [3.01, 9.0, 9.9], [7.18, 8.53, 3.85], [4.37, 9.98, 4.32], [2.87, 6.24, 10.48], [5.9, 2.64, 8.47], [9.81, 8.37, 5.64]], "O": [[0.41, 9.38, 10.3], [7.05, 0.5, 3.15], [1.88, 8.31, 1.61], [8.32, 2.88, 0.53], [10.24, 1.35, 10.02], [7.91, 0.81, 9.02], [0.43, 4.03, 7.88], [8.77, 3.04, 5.05], [9.9, 5.85, 4.97], [9.82, 6.63, 7.78], [9.55, 4.23, 2.45], [0.1, 6.78, 10.48], [5.32, 4.94, 3.9], [7.03, 3.33, 2.72], [3.05, 3.62, 8.6], [3.79, 9.94, 1.67], [1.32, 8.77, 7.35], [7.09, 7.69, 7.05], [3.86, 2.06, 3.26], [5.88, 5.45, 1.35], [6.64, 0.02, 6.45], [8.06, 8.51, 10.2], [0.66, 1.44, 7.53], [5.16, 0.15, 9.0], [8.99, 1.05, 6.69], [5.47, 5.35, 8.98], [8.06, 0.08, 0.79], [3.19, 2.57, 5.96], [3.12, 4.73, 2.87], [5.28, 7.12, 5.13], [0.75, 2.98, 5.23], [9.51, 1.47, 2.26], [6.76, 4.78, 6.78], [0.77, 6.05, 2.37], [5.3, 7.79, 9.41], [3.96, 7.36, 2.86], [5.86, 8.19, 1.29], [2.35, 7.87, 5.05], [1.15, 3.08, 2.56], [9.4, 9.43, 7.95], [9.69, 0.22, 4.54], [8.72, 3.41, 8.35], [1.76, 6.24, 7.83], [7.68, 5.84, 3.8]]}}, "density": {"method": "The volume that VASP's r²SCAN+rVV10 gave after the learned potential's quench.", "known_error": "It was 4% from the measured density (root mean square) in 45 oxide glasses and dense films.", "g_per_cm3": 8.57}, "thermal_conductivity": {"method": "Calculated by the harmonic theory of Allen and Feldman, in r²SCAN+rVV10 without spin, by our plane-wave PAW DFT code. That relaxed the cell's atoms again at its volume, to 0.003 eV/Å, and found its force constants by perturbation theory, at 500 eV and Γ. They were interpolated to 4×4×4 wavevectors, with the long-ranged forces of the Born charges. A mode's diffusivity sums its couplings to the others by the heat flux, and we gave that sum's delta function a Gaussian's standard deviation of 1.2 meV, which is four spacings of the lower half of the modes. The modes have Bose–Einstein statistics, and the structure is frozen at every temperature. Anharmonicity, the long free paths of sound waves, any electrons' heat and a film's interfaces are left out.", "known_error": "It usually reads low, and it failed its check on films. For about 55 bulk oxide glasses at room temperature, it gave a median 0.8 of the measured value, and 0.65 to 1.1 for eight in ten. About a quarter of those were measured as diffusivities, which we multiplied by our own heat capacities. For 19 oxide and nitride films the median was 0.8 too, but that range was 0.5 to 1.6, and it predicted the changes between one laboratory's films no better than assuming none. In–Zn and In–Ga–Zn oxides read 0.45 to 0.75, and no oxide of Hf or Zr could be checked. Other temperatures are nearly unchecked, and the cold values can be much lower still, as Si₃N₄'s was at 100 K.", "at_300_k_w_per_m_k": 0.816, "along_x_y_and_z_at_300_k_w_per_m_k": [0.837, 0.827, 0.784], "by_temperature_w_per_m_k": {"100 K": 0.366, "150 K": 0.523, "200 K": 0.649, "250 K": 0.745, "300 K": 0.816, "400 K": 0.907, "500 K": 0.959, "600 K": 0.99}}, "dielectric_response": {"method": "Perturbation theory in r²SCAN+rVV10 by our DFT code, on a shifted 2×2×2 mesh, with the ions' part from the harmonic modes at Γ. One soft mode can dominate that part in a cell.", "known_error": "These weren't themselves checked against measurements. In 356 oxide cells both constants were a median 2% above those of a method in VASP, whose static constant erred by about 25% against measured oxides. That one was 1.6 to 1.8 times too high for five of nine films with much La or Zr, and only 0.4 to 0.6 of the four highest measured constants, those of Nb₂O₅, SrTa₂O₆, LaLuO₃ and a bismuth borate.", "electronic_dielectric_constant": 4.94, "static_dielectric_constant": 21.0, "mean_born_charges_e": {"Al": 2.97, "Hf": 4.82, "N": -3.03, "O": -2.5}}, "run_times": ["r²SCAN+rVV10 relaxation, perturbation theory with a field and Allen–Feldman sums in our DFT code (102 atoms): 766 s on 16 vCPUs (AMD EPYC)."]}